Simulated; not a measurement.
{"formula": "Rb3La2PuO6", "space_group": "C2/m", "property": "effective masses", "method": {"name": "r²SCAN without spin–orbit coupling or phonons, as the bare bands' conductivity masses, averaged over each edge's carriers at 300 K", "program": "The DFT code and BoltzTraP2 26.3.1"}, "notes": ["A carrier's mass is the harmonic mean over directions.", "The distance to the next band is the least at one k-point, among the states within 0.1 eV of the edge.", "The masses are averaged over magnetic domains.", "The moments are held in their order, which a real crystal may have lost at 300 K. Another order, even of nearly the same energy, can halve or double a heavy mass.", "Values are capped at 50 mₑ. A heavier mass is only rough, and the interpolation's noise can make it far too light.", "In reality an actinide's 5f bands are much changed by spin–orbit coupling and by correlation, which are left out, so the figures for any edge that is made of them are only a rough guide.", "The remaining notes are on the crystal's structure and ground state.", "A partly filled 5f shell has several states in r²SCAN, and a calculation can end in one that is up to 0.1 eV per atom above the lowest, with another gap and another ranking of the magnetic orders.", "r²SCAN puts the filled 5f levels of plutonium too high and the empty ones too low, so the real gap may be much wider than r²SCAN's, as it was by 1.5 to 2 eV in our tests of three dioxides.", "With spin–orbit coupling a gap in r²SCAN is usually too narrow, so it needn't be nearer the real one than the gap without.", "r²SCAN can choose the wrong magnetic order, or give one to a crystal that really has none."], "caution": "Some of these results are doubtful; see the notes after them.", "values": {"electron_mass_mₑ": 0.88, "electron_masses_by_direction_mₑ": {"at 5° from [101]": 0.81, "along b": 0.87, "at 10° from [10−1]": 0.98}, "electron_density_of_states_mass_mₑ": 1.2, "effective_density_of_conduction_states_at_300_K_per_cm3": 3.4e+19, "distance_to_the_next_conduction_band_of_its_spin_eV": 0.02, "hole_mass_mₑ": "over 50", "hole_masses_by_direction_mₑ": {"at 2° from [101]": "over 50", "along b": "over 50", "at 6° from [10−1]": "over 50"}, "hole_density_of_states_mass_mₑ": 21, "effective_density_of_valence_states_at_300_K_per_cm3": 2.3e+21, "distance_to_the_next_valence_band_of_its_spin_eV": 0.11}, "structure": {"cell": {"a": 6.418, "b": 11.071, "c": 6.874, "beta": 108.26}, "sites": [["Rb", "2a", 0, 0, 0], ["Rb", "4g", 0, 0.334, 0], ["La", "4h", 0, 0.1664, 0.5], ["Pu", "2d", 0, 0.5, 0.5], ["O", "4i", 0.2342, 0, 0.6823], ["O", "8j", 0.2235, 0.3374, 0.6811]], "relaxed_in": "r²SCAN", "starting_structure": "a calculated one from the Alexandria database"}, "ground_state": {"method": "r²SCAN", "program": "dft", "energy_above_hull_meV_per_atom": 5, "magnetic_order": "antiferromagnetic"}, "notes_on_the_results": {"notes": ["Holes: 76 mₑ at 2° from [101], 390 along b and 520 at 6° from [10−1], with a harmonic mean of 170. Their density-of-states mass, with all bands and valleys, is 20.5 mₑ. At the edge's own wavevector, the next band of its spin lies 0.15 eV lower. Among the states within 0.1 eV of the edge, that vertical distance falls to about 0.11 eV.", "The gap of these bands, 0.92 eV, is well under HSE06's, 2.38, so their edges may be other states than the real ones, or have other shapes.", "The magnetic cell is twice as large as the crystal's primitive cell. That folds the bands, so the next band can be the same one, brought from another wavevector.", "The remaining notes are on the crystal's structure and ground state.", "The ground state's moments on plutonium are the spins alone, without the orbital moments that spin–orbit coupling brings. The real moments on plutonium, and their order, may be quite different, or they may vanish."], "on_the_method": {"known_error": "We have no test on magnets or on bands as narrow as its holes', whose masses depend strongly on the functional, and whose real carriers often hop as small polarons."}}, "run_times": {"this_property": ["r²SCAN single point with band energies, 5 runs (24 atoms, 90 k-points, spin-polarised): from 2.2 min to 7.4 min (both of those: bands at 320 k-points) on 16 vCPUs, summing to 23 min.", "BoltzTraP2, band interpolation and Boltzmann transport (24 atoms, 14 bands, 591 irreducible k-points): 8 s on 4 vCPUs (Intel Xeon).", "Together these used 6.1 vCPU-hours."]}}